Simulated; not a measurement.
{"series": "A radical breaks one of a surface atom's bonds (the etchant: F; the surface: Ge(110), with one F on each top Ge atom; the site: 1; the atom's end groups: F; the atom's bonds to the solid: 3; the atom that the radical attacks: the reacting one; the kind of bond: one to the solid)", "what_changes": "the bond", "about": "These values are gathered from the members' own records, and the series may have further members that aren't given here. A pair of members is compared in the methods that have both. The methods disagree on it if two put it in opposite orders, each by more than any stated margin, and it's otherwise too close to tell if one is within that margin. Signs are counted likewise. A percentage is null where the mean size is within the margin. Agreement between methods doesn't show that they're right.", "quantities": [{"quantity": "the reaction energy, in eV", "methods_and_checks": [{"for": ["to *Ge (a back bond)"], "about": "Plane-wave PAW DFT on slabs in the DFT code, with no zero-point terms. A learned potential proposed the structures, r²SCAN+rVV10 converged them, and any other method is a single point on those. For five abstractions of H from silanes and germane by H or Br atoms in the gas, whose measured activation energies are 0.03 to 0.22 eV, r²SCAN+rVV10 and HSE06-D3(BJ) gave no barrier, and CCSD(T) on r²SCAN+rVV10's paths was 67% too low, so all missed our mark. The highest step of one atom's removal didn't predict the measured activation energies of eight whole etches of Si and SiO₂, and missed our mark. Three of those, all by halogens or their atoms, had a stage for which no path to a stable product was found, and the other five were off by 0.8 eV on average (about 80%). RPBE has no dispersion term, so can put a state that dispersion binds, as it does a large adsorbed molecule, far too high. The methods' agreement is therefore also counted without it. A value “on a cluster” is a hybrid's on the slab, corrected to the named method on a cluster that is cut from it, and so isn't independent of that hybrid's."}, {"for": ["to *GeF (a chain bond)"], "about": "Plane-wave PAW DFT on slabs in the DFT code, with no zero-point terms. A learned potential proposed the structures, r²SCAN+rVV10 converged them, and any other method is a single point on those. For five abstractions of H from silanes and germane by H or Br atoms in the gas, whose measured activation energies are 0.03 to 0.22 eV, r²SCAN+rVV10 and HSE06-D3(BJ) gave no barrier, and CCSD(T) on r²SCAN+rVV10's paths was 67% too low, so all missed our mark. The highest step of one atom's removal didn't predict the measured activation energies of eight whole etches of Si and SiO₂, and missed our mark. Three of those, all by halogens or their atoms, had a stage for which no path to a stable product was found, and the other five were off by 0.8 eV on average (about 80%). RPBE has no dispersion term, so can put a state that dispersion binds, as it does a large adsorbed molecule, far too high. The methods' agreement is therefore also counted without it."}], "members": [{"member": "to *Ge (a back bond)", "note": "Its own record lists a doubt.", "r²SCAN+rVV10": -3.03, "HSE06-D3(BJ)": -2.71, "rev-vdW-DF2": -3.26, "RPBE": -2.87, "ωB97M-V on a cluster": -2.86}, {"member": "to *GeF (a chain bond)", "note": "Its own record lists a doubt. A search for the etchant's first reaction there has a record of its own.", "r²SCAN+rVV10": -2.66, "HSE06-D3(BJ)": -2.26, "rev-vdW-DF2": -2.98, "RPBE": -2.17}], "agreement": {"margin": 0.03, "all methods but RPBE and ωB97M-V on a cluster": {"on_each_member's_sign": {"agree": 2, "disagree": 0}, "on_each_pair's_order": {"agree": 1, "disagree": 0}}, "all methods": {"on_each_member's_sign": {"agree": 2, "disagree": 0}, "on_each_pair's_order": {"agree": 1, "disagree": 0}}, "HSE06-D3(BJ) against r²SCAN+rVV10": {"on_each_member's_sign": {"agree": 2, "disagree": 0}, "on_each_pair's_order": {"agree": 1, "disagree": 0}, "mean_difference": 0.36, "mean_absolute_difference_as_percent_of_the_mean_size": 12.7, "mean_absolute_difference_in_changes_between_members_as_percent_of_their_mean_size": 21.6}, "rev-vdW-DF2 against r²SCAN+rVV10": {"on_each_member's_sign": {"agree": 2, "disagree": 0}, "on_each_pair's_order": {"agree": 1, "disagree": 0}, "mean_difference": -0.275, "mean_absolute_difference_as_percent_of_the_mean_size": 9.7, "mean_absolute_difference_in_changes_between_members_as_percent_of_their_mean_size": 24.3}, "RPBE against r²SCAN+rVV10": {"on_each_member's_sign": {"agree": 2, "disagree": 0}, "on_each_pair's_order": {"agree": 1, "disagree": 0}, "mean_difference": 0.325, "mean_absolute_difference_as_percent_of_the_mean_size": 11.4, "mean_absolute_difference_in_changes_between_members_as_percent_of_their_mean_size": 89.2}}}]}